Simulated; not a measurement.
{"material": "amorphous Sc₀.₈Si₀.₂O₀.₉₇N₀.₄₂ on GaN", "family": "amorphous insulators on GaN and silicon carbide", "design": {"channel": "GaN", "host": "Sc", "guest": "Si", "share": 0.2, "nitrogen": 0.3}, "what": "one cell of amorphous Sc₀.₈Si₀.₂O₀.₉₇N₀.₄₂", "formula": "Sc37N19O45Si9", "method": "Quenched from the melt with the learned potential PET-MAD, which also gave the vibrations, and relaxed with its cell in r²SCAN (our DFT code). The gap with vibrations is from one snapshot, so its difference from the gap at rest is noisy. A gap is at Γ. It passes over one filled level for every 20 anions, and up to as many empty ones that are spread over fewer than ten atoms. The optical permittivity is from r²SCAN in VASP.", "check_against_measurements": {"summary": "Barriers for holes were compared with 18 photoemission values from three groups, mostly of simple oxides on GaN. A change of insulator within one group's values was 0.63 eV off, against 1.03 eV for predicting no change, but among the metal oxides alone it was hardly better than predicting no change. Barriers for electrons failed the same check (1.6 eV off, no better than no change), and oxynitrides, the interface's own dipole and the other properties are unchecked.", "properties": {"barrier for holes": {"bar": "missed, with an error in a change of 0.63 eV, where 0.5 was allowed and predicting no change gives 1.03", "least_change_taken_as_resolved": "0.65 eV"}}, "failed": {"barrier for electrons": "an error in a change of 1.63 eV, against a bar of 0.50 and 1.60 for predicting no change"}}, "known_limit": "Against 12 measured cases on GaN and SiC, ten of this method's conduction edges were within about 0.8 eV, as often high as low. MgO's was about 3 eV too low, and that of an oxide of Al and Ti 1.5 eV too high. So a change in the barrier for electrons between insulators was no better than predicting none.", "caveats": ["By our own rule, a cell is partly crystallised if its cations' strongest Bragg peak is over half a perfect crystal's. Glassy ones have 0.15 to 0.4 of it, and some lie between.", "The hybrid's gaps of these glasses can miss those of real films by about 2 eV either way. Silica's is 9.9 eV against a measured 8.9 (Afanas'ev and Stesmans, 2000), and MgO's barriers on GaN are 2.3 eV for holes and 0.1 for electrons, against a measured 1.2 and 2.8 (Supardan and colleagues, 2019)."], "quench_ps": 14.4, "partly_crystallised": false, "gap_ev": {"r2scan": 2.988, "hse06": 3.988, "dielectric_dependent_pbe0": 4.434, "dielectric_dependent_pbe0_with_vibrations": 4.595}, "cations": {"Sc": {"anions_around": 5.838, "median_bond_angstrom": 2.154}, "Si": {"anions_around": 4.0, "median_bond_angstrom": 1.69}}, "largest_force_left_ev_angstrom": 0.039, "structure_from_learned_potential": {"lattice_angstrom": [[11.09, 0.0, 0.0], [0.0, 11.09, 0.0], [0.0, 0.0, 11.09]], "sites_fractional": [["Sc", 0.6345, 0.8626, 0.4335], ["O", 0.6117, 0.524, 0.5388], ["O", 0.3057, 0.8678, 0.1764], ["Sc", 0.7769, 0.6102, 0.3345], ["Sc", 0.1396, 0.5346, 0.4552], ["Sc", 0.9998, 0.4178, 0.6927], ["O", 0.8778, 0.0636, 0.1732], ["Sc", 0.1763, 0.7797, 0.2684], ["Sc", 0.9293, 0.7306, 0.133], ["O", 0.9859, 0.3349, 0.8512], ["Sc", 0.2414, 0.0534, 0.4026], ["O", 0.1112, 0.6833, 0.1131], ["Si", 0.6346, 0.4904, 0.8685], ["Sc", 0.8074, 0.2227, 0.7838], ["Sc", 0.2677, 0.2706, 0.6154], ["Sc", 0.3471, 0.7658, 0.5094], ["O", 0.7756, 0.7334, 0.4583], ["Si", 0.0007, 0.9847, 0.1977], ["Sc", 0.3103, 0.5655, 0.7519], ["O", 0.345, 0.1272, 0.2587], ["O", 0.9156, 0.6049, 0.9447], ["O", 0.037, 0.9045, 0.6103], ["N", 0.0822, 0.4038, 0.3185], ["Sc", 0.6397, 0.2764, 0.0344], ["O", 0.8583, 0.3758, 0.1836], ["O", 0.4428, 0.4053, 0.402], ["Sc", 0.0148, 0.2657, 0.4631], ["N", 0.4877, 0.6266, 0.1368], ["O", 0.3385, 0.4232, 0.1721], ["N", 0.6003, 0.2241, 0.218], ["O", 0.8824, 0.5618, 0.6994], ["O", 0.8035, 0.9588, 0.5282], ["N", 0.4834, 0.514, 0.8355], ["Si", 0.7039, 0.8314, 0.1047], ["Sc", 0.2393, 0.0213, 0.1076], ["Sc", 0.4811, 0.3251, 0.7965], ["O", 0.4451, 0.3488, 0.6203], ["Si", 0.4799, 0.4614, 0.5349], ["N", 0.6535, 0.9025, 0.2379], ["O", 0.0244, 0.6745, 0.4999], ["Sc", 0.4227, 0.5557, 0.2995], ["O", 0.191, 0.0486, 0.7897], ["O", 0.6273, 0.7941, 0.6375], ["N", 0.8891, 0.0414, 0.8211], ["Sc", 0.5491, 0.7507, 0.8236], ["Sc", 0.1731, 0.5062, 0.1836], ["Si", 0.302, 0.1066, 0.8766], ["O", 0.2308, 0.7251, 0.6457], ["Si", 0.5317, 0.9727, 0.9473], ["O", 0.5913, 0.0429, 0.4429], ["Sc", 0.815, 0.0598, 0.9976], ["N", 0.3773, 0.9952, 0.9532], ["O", 0.9399, 0.5888, 0.2494], ["Sc", 0.2726, 0.8595, 0.7669], ["N", 0.8748, 0.7851, 0.764], ["O", 0.6346, 0.2753, 0.4706], ["Sc", 0.4757, 0.8112, 0.1897], ["N", 0.663, 0.4741, 0.0241], ["O", 0.1135, 0.0592, 0.2611], ["N", 0.7373, 0.6865, 0.157], ["O", 0.3968, 0.1545, 0.7681], ["N", 0.1272, 0.384, 0.5631], ["N", 0.8345, 0.8672, 0.029], ["Sc", 0.9694, 0.8884, 0.895], ["N", 0.2494, 0.6173, 0.3248], ["N", 0.9102, 0.2329, 0.6223], ["O", 0.6263, 0.0823, 0.988], ["O", 0.3744, 0.729, 0.8308], ["O", 0.0659, 0.9607, 0.0626], ["Sc", 0.7183, 0.6406, 0.6159], ["Sc", 0.7144, 0.0772, 0.2666], ["Sc", 0.717, 0.3364, 0.3255], ["Sc", 0.049, 0.7182, 0.676], ["N", 0.2438, 0.1919, 0.9945], ["O", 0.4889, 0.7531, 0.3778], ["Sc", 0.1621, 0.3475, 0.9213], ["Sc", 0.7556, 0.1496, 0.5278], ["O", 0.3721, 0.1394, 0.5135], ["Sc", 0.1091, 0.6231, 0.9407], ["O", 0.1116, 0.5572, 0.7663], ["Sc", 0.3761, 0.252, 0.1305], ["O", 0.5683, 0.9395, 0.8051], ["O", 0.8133, 0.24, 0.9838], ["O", 0.3814, 0.5698, 0.5664], ["Sc", 0.7543, 0.9325, 0.7091], ["Si", 0.634, 0.5751, 0.1358], ["O", 0.8334, 0.1894, 0.3687], ["Sc", 0.8902, 0.4077, 0.0036], ["O", 0.64, 0.5054, 0.2711], ["N", 0.9828, 0.8525, 0.2764], ["Si", 0.8443, 0.6479, 0.8206], ["O", 0.2384, 0.8758, 0.4154], ["O", 0.6735, 0.1088, 0.6871], ["O", 0.8535, 0.4483, 0.4023], ["O", 0.4668, 0.312, 0.9873], ["Sc", 0.0317, 0.0697, 0.6764], ["O", 0.1319, 0.1391, 0.5257], ["O", 0.0628, 0.4415, 0.0484], ["O", 0.2702, 0.3591, 0.7763], ["Sc", 0.9397, 0.8407, 0.4637], ["Sc", 0.4921, 0.2036, 0.3878], ["Sc", 0.423, 0.5011, 0.0128], ["N", 0.6945, 0.6231, 0.8187], ["N", 0.6688, 0.3495, 0.8176], ["O", 0.2569, 0.5221, 0.9551], ["Si", 0.9437, 0.4441, 0.2814], ["O", 0.1177, 0.7881, 0.8531], ["N", 0.5734, 0.8392, 0.0158], ["O", 0.3896, 0.9047, 0.6252], ["Sc", 0.4919, 0.0502, 0.6394]]}, "structure_after_r2scan": {"lattice_angstrom": [[10.878, -0.022, -0.399], [-0.022, 11.086, -0.132], [-0.399, -0.132, 11.18]], "sites_fractional": [["Sc", 0.6277, 0.8671, 0.4155], ["O", 0.5993, 0.5382, 0.547], ["O", 0.3008, 0.8767, 0.1803], ["Sc", 0.8262, 0.6229, 0.3461], ["Sc", 0.1547, 0.5393, 0.4699], ["Sc", 0.9858, 0.412, 0.6826], ["O", 0.8737, 0.0609, 0.1828], ["Sc", 0.1798, 0.7784, 0.2634], ["Sc", 0.9322, 0.7225, 0.1203], ["O", 0.9746, 0.3407, 0.8467], ["Sc", 0.2434, 0.0491, 0.4077], ["O", 0.1176, 0.6829, 0.1083], ["Si", 0.6319, 0.4971, 0.8709], ["Sc", 0.8107, 0.2267, 0.7877], ["Sc", 0.2632, 0.2633, 0.6166], ["Sc", 0.3417, 0.7543, 0.5036], ["O", 0.7762, 0.7532, 0.4551], ["Si", 0.9978, 0.9796, 0.2012], ["Sc", 0.2987, 0.5576, 0.749], ["O", 0.3446, 0.1346, 0.2643], ["O", 0.9138, 0.6072, 0.9384], ["O", 0.0642, 0.8843, 0.6246], ["N", 0.0927, 0.3855, 0.3162], ["Sc", 0.6523, 0.2847, 0.0437], ["O", 0.8511, 0.3666, 0.177], ["O", 0.4436, 0.4044, 0.3996], ["Sc", 0.013, 0.2631, 0.4555], ["N", 0.4932, 0.6286, 0.1414], ["O", 0.3441, 0.4266, 0.1697], ["N", 0.5905, 0.2387, 0.2174], ["O", 0.8697, 0.5657, 0.6926], ["O", 0.8548, 0.9836, 0.5547], ["N", 0.4763, 0.5135, 0.8389], ["Si", 0.7086, 0.8306, 0.1054], ["Sc", 0.2369, 0.0358, 0.1176], ["Sc", 0.479, 0.3214, 0.8004], ["O", 0.4439, 0.3438, 0.62], ["Si", 0.4746, 0.4566, 0.5373], ["N", 0.6517, 0.9031, 0.2307], ["O", 0.998, 0.6657, 0.4831], ["Sc", 0.4356, 0.5621, 0.3029], ["O", 0.1896, 0.0351, 0.796], ["O", 0.6218, 0.8324, 0.6076], ["N", 0.8936, 0.0419, 0.8208], ["Sc", 0.5288, 0.7475, 0.8419], ["Sc", 0.1725, 0.4986, 0.196], ["Si", 0.3021, 0.1015, 0.8862], ["O", 0.2092, 0.6936, 0.619], ["Si", 0.5376, 0.9743, 0.9586], ["O", 0.6127, 0.0526, 0.418], ["Sc", 0.8331, 0.0609, 0.0026], ["N", 0.3895, 0.0101, 0.9788], ["O", 0.9611, 0.5721, 0.2337], ["Sc", 0.2367, 0.855, 0.7357], ["N", 0.8627, 0.7845, 0.7548], ["O", 0.6401, 0.2883, 0.4771], ["Sc", 0.4705, 0.8138, 0.1758], ["N", 0.6649, 0.4842, 0.0282], ["O", 0.1125, 0.0587, 0.267], ["N", 0.7521, 0.6919, 0.1654], ["O", 0.3945, 0.1456, 0.7775], ["N", 0.1245, 0.3844, 0.5639], ["N", 0.8335, 0.8634, 0.0244], ["Sc", 0.9717, 0.8864, 0.8933], ["N", 0.2546, 0.6196, 0.334], ["N", 0.9119, 0.2352, 0.6249], ["O", 0.6431, 0.0761, 0.0098], ["O", 0.3524, 0.7289, 0.8166], ["O", 0.0546, 0.9699, 0.0644], ["Sc", 0.7058, 0.6709, 0.6094], ["Sc", 0.7033, 0.0833, 0.2561], ["Sc", 0.7147, 0.3475, 0.3351], ["Sc", 0.0282, 0.6976, 0.6723], ["N", 0.2403, 0.1925, 0.9952], ["O", 0.4802, 0.7582, 0.3703], ["Sc", 0.1612, 0.3453, 0.9181], ["Sc", 0.7569, 0.1538, 0.526], ["O", 0.3824, 0.1289, 0.5189], ["Sc", 0.1141, 0.6193, 0.9395], ["O", 0.1022, 0.5488, 0.7638], ["Sc", 0.3948, 0.2536, 0.1366], ["O", 0.5628, 0.9394, 0.8159], ["O", 0.8208, 0.2379, 0.9811], ["O", 0.3659, 0.5558, 0.5632], ["Sc", 0.7564, 0.9415, 0.7067], ["Si", 0.6444, 0.582, 0.1467], ["O", 0.831, 0.196, 0.3708], ["Sc", 0.891, 0.4114, 0.999], ["O", 0.6601, 0.5218, 0.2831], ["N", 0.9857, 0.8456, 0.2729], ["Si", 0.8345, 0.6501, 0.8156], ["O", 0.227, 0.8723, 0.4195], ["O", 0.6673, 0.1074, 0.6805], ["O", 0.8741, 0.4456, 0.3979], ["O", 0.4731, 0.3097, 0.9883], ["Sc", 0.0136, 0.0618, 0.6658], ["O", 0.1301, 0.1323, 0.527], ["O", 0.0682, 0.4411, 0.0443], ["O", 0.2685, 0.348, 0.7763], ["Sc", 0.9584, 0.8484, 0.4647], ["Sc", 0.4912, 0.2057, 0.3972], ["Sc", 0.4274, 0.4962, 0.0168], ["N", 0.6821, 0.6305, 0.8144], ["N", 0.6719, 0.3557, 0.8243], ["O", 0.2601, 0.5175, 0.9442], ["Si", 0.9512, 0.4296, 0.2735], ["O", 0.1082, 0.777, 0.8461], ["N", 0.5704, 0.832, 0.0146], ["O", 0.3728, 0.8934, 0.6264], ["Sc", 0.4853, 0.0342, 0.6597]]}, "run_times": ["r²SCAN and HSE06 on the channel's crystal in our DFT code (4 atoms): 11 s on 16 vCPUs (Intel Xeon).", "melt, quench and vibrations of the glass with PET-MAD, 6 runs (110 atoms): 1,286 to 1,954 s each on 4 vCPUs (AMD EPYC, Intel Xeon).", "r²SCAN relaxation of the glass in our DFT code, 6 runs (110 atoms): 197 to 553 s each on 16 vCPUs (Intel Xeon).", "levels of the glass in our DFT code, once with HSE06 and twice with dielectric-dependent PBE0, 6 runs (110 atoms): 325 to 717 s each on 16 vCPUs (Intel Xeon).", "melt and quench of the insulator on the channel with PET-MAD, 10 runs (295 atoms): 1,172 to 1,788 s each on 16 vCPUs (AMD EPYC).", "r²SCAN relaxation of the stack in our DFT code, 10 runs (385 atoms): 402 to 968 s each on 16 vCPUs (Intel Xeon)."]}